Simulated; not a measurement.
{"formula": "Cu3Nb(PO4)4", "space_group": "Pm", "property": "magnetic ground state among collinear orders", "method": {"name": "r²SCAN", "program": "dft", "known_error": "On oxides and halides that come out as metals without a U in our tests, it told rightly whether a magnet has a net moment or is an antiferromagnet in 25 of 44, and gave moments to 32 of 38 that have no magnetic order. Its competing phases and elements may have used any of our builds. Put on one zero, their energies agreed within 0.13 meV per atom in nine of ten, but about one magnetic run in fifty ended in another state."}, "notes": ["The moments are spins alone, and a site's is that within a sphere whose radius is about 0.4 of its atom's shortest bond.", "A label such as Cu1 counts that element's sites, in the structure's order.", "The polarisation is averaged over about 0.1 eV.", "Without a U, r²SCAN can turn an insulating oxide or halide with moments into a metal.", "r²SCAN can give a metal moments that are too large, or that the real one lacks, and can choose the wrong order."], "caution": "Some of these results are doubtful; see the notes after them.", "structure": {"cell": {"a": 5.089, "b": 6.046, "c": 9.878, "beta": 90.67}, "sites": [["Cu", "1a", 0, 0, 0], ["Cu", "1a", 0.2508, 0, 0.5017], ["Cu", "1b", 0.5049, 0.5, 0.8887], ["Nb", "1b", 0.8433, 0.5, 0.4101], ["P", "1a", 0.4479, 0, 0.8051], ["P", "1a", 0.8252, 0, 0.2937], ["P", "1b", 0.277, 0.5, 0.5952], ["P", "1b", 0.9589, 0.5, 0.0773], ["O", "1a", 0.1175, 0, 0.3247], ["O", "1a", 0.1502, 0, 0.8312], ["O", "1a", 0.4739, 0, 0.6493], ["O", "1a", 0.7639, 0, 0.1445], ["O", "1b", 0.2556, 0.5, 0.7445], ["O", "1b", 0.5606, 0.5, 0.5458], ["O", "1b", 0.6631, 0.5, 0.0623], ["O", "1b", 1.0028, 0.5, 0.2415], ["O", "2c", 0.1028, 0.2989, 0.0243], ["O", "2c", 0.115, 0.3109, 0.5226], ["O", "2c", 0.5926, 0.1991, 0.8673], ["O", "2c", 0.6933, 0.2065, 0.3639]], "relaxed_in": "r²SCAN", "starting_structure": "a calculated one from the Alexandria database"}, "values": {"magnetic_order": "ferrimagnetic", "kind_of_order_is_decided_in_this_method": false, "net_moment_μB_per_formula_unit": 0.0, "site_moments_μB": {"Cu1": 0.34, "Cu2": -0.66, "Cu3": 0.48, "O1": -0.05, "O3": -0.06, "O7": 0.03, "O10": -0.04}, "spin_polarisation_at_fermi_level_percent": 100, "whole_band_gap_of_the_insulating_spin_eV": 0.89, "list_of_orders": [{"order": "spins opposed in all of the Cu1–Cu3 pairs at 4.07 Å, none at 4.14 Å and all of the Cu2–Cu3 pairs at 5.02 Å", "energy_meV_per_magnetic_atom": -8.3}, {"order": "the ground state's order (spins opposed in none of the Cu1–Cu3 pairs at 4.07 Å, none at 4.14 Å and all of the Cu2–Cu3 pairs at 5.02 Å)", "energy_meV_per_magnetic_atom": -7.5}, {"order": "spins opposed in none of the Cu1–Cu3 pairs at 4.07 Å, all at 4.14 Å and all of the Cu2–Cu3 pairs at 5.02 Å", "energy_meV_per_magnetic_atom": -5.9}, {"order": "parallel spins", "energy_meV_per_magnetic_atom": 0}]}, "ground_state": {"method": "r²SCAN", "program": "dft", "energy_above_hull_meV_per_atom": 87}, "notes_on_the_results": {"notes": ["By their coarse meshes of k-points, the list's energies can be several meV off.", "The magnetic order is undecided, since the lowest states are too close to rank with confidence. One of them has a net moment of 0.9 μB per formula unit, and the values are for another. Spins are parallel out to 4.12 Å, and opposed in all of the Cu2–Cu3 pairs at 5.03 Å and in none of the Cu1–Cu1 pairs at 5.09 Å.", "This is the lowest state found from 15 collinear starts. The list's distances and energies, per Cu, are from rougher runs with fewer k-points, on the structure relaxed from parallel spins. With the two compared states relaxed and with the full k-points, this state lies 8.1 meV per Cu below parallel spins. The order that is lowest in the list ends 0.1 meV per Cu above this one. The list leaves out further states, from −5.1 up.", "It is a half-metal, with its gap in the spin of the negative moments."]}}